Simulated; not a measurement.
{"formula": "MnRhTiTe4", "space_group": "P1", "property": "relaxed structure and formation energy", "method": {"name": "r²SCAN", "program": "dft", "known_error": "On magnetic metals in our tests, it missed measured formation enthalpies by 0.08 eV per atom and volumes by 2% on average. Its competing phases and elements may have used any of our builds. Put on one zero, their energies agreed within 0.13 meV per atom in nine of ten, but about one magnetic run in fifty ended in another state."}, "notes": ["A learned potential took the relaxation's first steps, and DFT finished it. No distortion of lower symmetry was looked for, except any that an order of spins or orbitals brings, so the crystal may be unstable against one.", "The values with spin–orbit coupling rest on a further run, with no atom moved and the spins started along c. All the others leave it out.", "The hull is built from a list of measured and predicted phases of these elements, in the same method. Most of those were relaxed by a learned potential and then loosely by DFT, which in a few left the potential's cell as it was.", "In our tests the cohesive energies of 22 transition metals missed by 0.4 eV per atom on average, and a compound carries its elements' errors in proportion.", "The states at the Fermi level are averaged over about 0.1 eV.", "A label such as Mn1 counts that element's sites, in the structure's order.", "Our list of phases has no other structure of this formula, so none was compared.", "r²SCAN can give a metal moments that are too large, or that the real one lacks, and can choose the wrong order."], "caution": "Some of these results are doubtful; see the notes after them.", "structure": {"cell": {"a": 6.717, "b": 7.525, "c": 7.854, "alpha": 74.72, "beta": 89.91, "gamma": 64.64}, "sites": [["Mn", "1a", 0, 0, 0], ["Mn", "1a", 0.0171, 0.9841, 0.5147], ["Rh", "1a", 0.7116, 0.5052, 0.3778], ["Rh", "1a", 0.7239, 0.5083, 0.8788], ["Ti", "1a", 0.3153, 0.4912, 0.15], ["Ti", "1a", 0.3147, 0.4931, 0.6123], ["Te", "1a", 0.0163, 0.2817, 0.1874], ["Te", "1a", 0.016, 0.2872, 0.6798], ["Te", "1a", 0.4749, 0.7666, 0.0625], ["Te", "1a", 0.48, 0.7642, 0.5645], ["Te", "1a", 0.5453, 0.24, 0.9443], ["Te", "1a", 0.5647, 0.2137, 0.4516], ["Te", "1a", 0.9735, 0.7163, 0.3236], ["Te", "1a", 0.9935, 0.7039, 0.8306]], "relaxed_in": "r²SCAN", "before_relaxation": {"source": "a calculated one from the Open Quantum Materials Database", "space_group": "Cm", "cell": {"a": 14.201, "b": 3.858, "c": 6.733, "beta": 117.36}, "sites": [["Mn", "2a", 0, 0, 0], ["Rh", "2a", 0.2569, 0, 0.3082], ["Ti", "2a", 0.7484, 0, 0.6886], ["Te", "2a", 0.1074, 0, 0.4487], ["Te", "2a", 0.3591, 0, 0.0276], ["Te", "2a", 0.6406, 0, 0.9853], ["Te", "2a", 0.8937, 0, 0.5451]]}}, "values": {"formation_energy_eV_per_atom": -0.58, "energy_above_hull_meV_per_atom": 79, "cohesive_energy_eV_per_atom": 3.78, "band_gap_eV": 0.0, "states_at_fermi_level_per_eV_per_atom": 0.36, "unenhanced_sommerfeld_coefficient_mJ_per_K2_per_mol_of_atoms": 0.84, "density_g_per_cm3": 6.93, "volume_Å3_per_atom": 24.51, "magnetic_order": "ferrimagnetic", "kind_of_order_is_decided_in_this_method": false, "net_moment_μB_per_formula_unit": 0.74, "formation_energy_with_spin_orbit_eV_per_atom": -0.571, "band_gap_with_spin_orbit_eV": 0.0, "states_at_fermi_level_with_spin_orbit_per_eV_per_atom": 0.36, "dimensions_of_bonding": 3, "is_polar": true, "nearest_neighbours_Å": {"Ti–Te": 2.66, "Rh–Te": 2.7, "Mn–Te": 2.74}, "neighbours": {"Mn1": "6 Te at 2.76 to 2.92 Å [MnTe₆ octahedron, angles 84 to 96°]", "Mn2": "6 Te at 2.74 to 2.93 Å and 1 Ti at 3.23 Å [MnTe₆ octahedron, angles 83 to 97°]", "Rh1": "6 Te at 2.70 to 2.80 Å and 2 Ti at 3.26 Å [RhTe₆ octahedron, angles 80 to 104°]", "Rh2": "6 Te at 2.70 to 2.76 Å [RhTe₆ octahedron, angles 81 to 100°]", "Ti1": "6 Te at 2.66 to 3.01 Å and 1 Rh at 3.26 Å [TiTe₆ octahedron, uneven bonds, angles 75 to 106°]", "Ti2": "6 Te at 2.66 to 2.99 Å, 1 Mn at 3.23 Å and 1 Rh at 3.26 Å [TiTe₆ octahedron, uneven bonds, angles 74 to 106°]", "Te1 and Te2": "2 Rh at 2.75 to 2.76 Å, 2 Mn at 2.89 to 2.93 Å and 1 Ti at 2.99 to 3.01 Å", "Te3 and Te4": "1 Ti at 2.66 Å, 2 Rh at 2.70 to 2.71 Å and 1 Mn at 2.80 to 2.87 Å", "Te5 and Te6": "1 Rh at 2.70 Å, 1 Mn at 2.74 to 2.76 Å and 2 Ti at 2.68 to 2.77 Å", "Te7 and Te8": "1 Rh at 2.75 to 2.80 Å, 2 Ti at 2.81 to 2.93 Å and 2 Mn at 2.86 to 2.92 Å"}, "shortest_distances_of_other_pairs_Å": {"Mn–Rh": 3.31, "Ti–Ti": 3.63, "Mn–Mn": 3.84, "Rh–Rh": 3.91}, "lowest_mixture_of_other_formulas": [{"formula": "TiTe2", "space_group": "P-3m1", "share_of_atoms": 0.348, "formation_energy_eV_per_atom": -0.826, "structure_is_from": "the Materials Project"}, {"formula": "RhTe2", "space_group": "C2/m", "share_of_atoms": 0.295, "formation_energy_eV_per_atom": -0.469, "structure_is_by_analogy": true}, {"formula": "MnTe", "space_group": "P4/nmm", "share_of_atoms": 0.286, "formation_energy_eV_per_atom": -0.607, "structure_is_from": "our own calculations"}, {"formula": "Ti3Rh5", "space_group": "Pbam", "share_of_atoms": 0.071, "formation_energy_eV_per_atom": -0.838, "structure_is_from": "the Materials Project"}], "energy_above_that_mixture_meV_per_atom": 79}, "notes_on_the_results": {"notes": ["The crystal's relaxation began in space group Cm with 7 atoms in the primitive cell, and didn't keep that symmetry.", "Through its 6 Te, each Mn shares faces with 1 Rh and 1 Ti, edges with 2 Mn, and corners with 6 Rh and 6 Ti. Through its 6 Te, each Rh shares a face with 1 Mn, edges with 2 Rh and 4 Ti, and corners with 6 Mn. Through its 6 Te, each Ti shares a face with 1 Mn, edges with 4 Rh and 2 Ti, and corners with 6 Mn.", "The formation energy is relative to antiferromagnetic δ-Mn (lower in r²SCAN than its usual form), fcc Rh, ω-Ti (lower in r²SCAN than its usual form) and trigonal Te.", "The RhTe₂ in the mixture lies 37 meV per atom below a measured form, which is in space group Pa-3 (COD 4124648).", "The MnTe in the mixture lies 49 meV per atom below its usual form, which is in space group P6_3/mmc (COD 1537607).", "The magnetic order is undecided, since the lowest states are too close to rank with confidence."]}, "run_times": {"relaxation_and_ground_state": ["The learned potential PET-OMat, first guess at the structure, which DFT may not use (7 atoms): 10 s on 4 vCPUs (AMD EPYC).", "r²SCAN single point, 2 runs (7 atoms, spin-polarised): 15 s (60 k-points) and 28 s (240 k-points, light settings) on 4 vCPUs (AMD EPYC).", "r²SCAN single point, 16 runs (spin-polarised): from 13 s (7 atoms, 288 k-points, light settings) to 99 s (14 atoms, 320 k-points) on 16 vCPUs (AMD EPYC), summing to 11 min.", "r²SCAN relaxation, 5 runs (spin-polarised): from 31 s (7 atoms, 240 k-points, 7 steps) to 3.4 min (14 atoms, 120 k-points, 9 steps) on 16 vCPUs (AMD EPYC), summing to 9.2 min.", "r²SCAN single point with band energies (14 atoms, 320 k-points, bands at 364 k-points, spin-polarised): 2.7 min on 16 vCPUs (AMD EPYC).", "r²SCAN single point with density of states (14 atoms, 60 k-points, 480-point k-mesh for the density of states, spin-polarised): 34 s on 16 vCPUs (AMD EPYC).", "r²SCAN+SOC single point with density of states (14 atoms, 60 k-points, 480-point k-mesh for the density of states): 6.0 min on 16 vCPUs (AMD EPYC).", "Together these used 8.0 vCPU-hours."]}}